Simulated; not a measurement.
{"formula": "ScZr3N", "space_group": "Pm-3m", "property": "surface energy and work function", "of": {"face": "(1 1 0)", "terminations": ["ScZrN, with 2 Zr at 1.62 Å beneath it as cut", "2 Zr, with ScZrN at 1.62 Å beneath it as cut"]}, "method": {"name": "r²SCAN on a slab", "program": "dft", "known_error": "In our r²SCAN tests, work functions were 0.2 eV too low on average and up to 0.7 (37 faces of 16 crystals), and five elements' mean surface energies within 21% of measurement; compounds' are untested."}, "notes": ["The surface stress is rough: in our test on one face of a metal, it went from 0.8 to 1.9 N/m with the mesh and the thickness.", "The cut breaks 20.3 Sc–Zr (3.23 Å), 20.3 Zr–Zr (3.23 Å) and 6.8 Zr–N (2.28 Å) bonds per nm², for the two new faces together.", "The slab's two sides differ, so its energy and stress are their means, and any pair of numbers is in the order of the terminations.", "The slab is bare and stoichiometric. A learned potential (PET-OMat) chose its cut and starting positions, from which r²SCAN relaxed it, with its middle held. A reconstruction may have been missed, and no other thickness was tried."], "structure": {"cell": {"a": 4.567}, "sites": [["Sc", "1a", 0, 0, 0], ["Zr", "3c", 0, 0.5, 0.5], ["N", "1b", 0.5, 0.5, 0.5]], "relaxed_in": "r²SCAN", "starting_structure": "a calculated one from the Alexandria database", "slab": {"atoms": 25, "thickness_A": 16.1, "surface_cell": {"a": 4.57, "b": 6.46, "gamma": 90.0}}}, "values": {"mean_surface_energy_J_per_m2": 2.05, "work_function_eV": [2.9, 3.25], "mean_tensile_surface_stress_averaged_over_directions_N_per_m": 1.6, "outer_atoms_move_out_from_slab_middle_A": [{"Sc": 0.01, "Zr": 0.08, "N": -0.25}, {"Zr": -0.13}]}, "ground_state": {"method": "r²SCAN", "program": "dft", "energy_above_hull_meV_per_atom": 105, "magnetic_order": "none"}, "notes_on_the_results": {"notes": ["Another cut of this face gives 1.93 J/m².", "Another cut of this face gives 1.94 J/m²."]}, "run_times": {"this_property": ["The learned potential PET-OMat, first guess at the structure, which DFT may not use (5 atoms): 10 s on 4 vCPUs (AMD EPYC).", "The learned potential PET-OMat, screening and relaxations of candidate slabs, 3 runs (at most 112 atoms): from 36 s (1 face) to 2.6 min (7 faces) on 16 vCPUs, summing to 3.9 min.", "r²SCAN relaxation in a fixed cell (15 atoms, 64 k-points, cell with vacuum, 5 steps): 28 s on 4 vCPUs (Intel Xeon 6975P-C).", "r²SCAN relaxation in a fixed cell (60 atoms, 24 k-points, cell with vacuum, 8 steps): 8 s on one H100 GPU.", "r²SCAN single point, 3 runs: from 20 s (5 atoms, 2,160 k-points) to 1.8 min (10 atoms, 1,125 k-points) on 4 vCPUs, summing to 2.9 min.", "r²SCAN single point (60 atoms, 45 k-points, cell with vacuum): 2.5 min on 16 vCPUs (Intel Xeon).", "r²SCAN relaxation in a fixed cell, 4 runs (cell with vacuum): from 31 s (30 atoms, 36 k-points, 6 steps) to 2.1 min (50 atoms, 24 k-points, 7 steps) on 16 vCPUs (AMD EPYC), summing to 4.6 min.", "r²SCAN single point, 5 runs: from 21 s (10 atoms, 1,134 k-points) to 1.7 min (50 atoms, 54 k-points, cell with vacuum) on 16 vCPUs (AMD EPYC), summing to 4.5 min.", "r²SCAN single point, 2 runs (5 atoms): 26 s (2,025 k-points) and 29 s (2,268 k-points) on 4 vCPUs (AMD EPYC).", "Together these used 4.4 vCPU-hours and 8 s of an H100.", "These runs were for 6 cuts of its faces together."]}}